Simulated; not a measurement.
{"formula": "KGaSb4", "space_group": "Pnma", "property": "Bader charges", "method": {"name": "r²SCAN+rVV10, with Bader's analysis of the density", "program": "our DFT code", "known_error": "In our tests on over 100 crystals, our DFT code's and VASP's mean charges of an element differed by 0.01 e in the median, and by about 0.3 e at most, in perchlorates, where our DFT code's match a calculation with all the electrons."}, "notes": ["Sites are numbered by element in the order of the structure's list, and are given only where an element's atoms differ by 0.05 e or more.", "A Bader charge is not an oxidation state: in a salt it's usually smaller, and in an alloy it also counts how the atoms share the space.", "Our own script averages the atoms' charges, and gives any maximum of the density on a bond between two like atoms of a non-metal or metalloid to those atoms.", "The values leave out spin–orbit coupling.", "The remaining notes are on the crystal's structure and ground state.", "Without spin–orbit coupling, a narrow gap in r²SCAN+rVV10 of a compound of Sb, Te, Hg or Tl can be too wide as well as too narrow."], "values": {"mean_charges_e": {"K": 0.78, "Ga": 0.29, "Sb": -0.27}, "charges_of_unlike_sites_e": {"Sb1": -0.27, "Sb2": -0.51, "Sb3": -0.29, "Sb4": 0.0}, "mean_basin_volumes_Å3": {"K": 22.7, "Ga": 19.8, "Sb": 38.0}}, "structure": {"cell": {"a": 10.384, "b": 4.218, "c": 17.774}, "sites": [["K", "4c", 0.1835, 0.25, 0.0664], ["Ga", "4c", 0.3127, 0.25, 0.8698], ["Sb", "4c", 0.0317, 0.25, 0.5513], ["Sb", "4c", 0.3349, 0.25, 0.4], ["Sb", "4c", 0.382, 0.25, 0.7258], ["Sb", "4c", 0.4349, 0.25, 0.2514]], "relaxed_in": "r²SCAN+rVV10", "starting_structure": "a calculated one from the Materials Project"}, "ground_state": {"method": "r²SCAN+rVV10", "program": "our DFT code", "energy_above_hull_meV_per_atom": 0, "magnetic_order": "none"}, "run_times": {"this_property": ["Our DFT code, r²SCAN+rVV10 single point with Bader charges (24 atoms, 60 k-points): 27 s on 16 vCPUs (AMD EPYC)."]}}